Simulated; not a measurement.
{"formula": "LiNiO2", "space_group": "C2/m", "property": "shifts of the vibrations at Γ with pressure", "method": {"name": "harmonic modes at Γ, from force constants by displacements in r²SCAN+U, in cells with 2% less and more volume, with the shape and atoms relaxed, in the same magnetic order", "program": "The DFT code, with our own scripts for the modes and their slopes", "known_error": "We haven't tested a magnet's slopes against measurement, but in 14 insulators without moments, half of 62 measured slopes, all under 10 cm⁻¹ per GPa, were met within 0.4."}, "notes": ["A Grüneisen parameter is −d ln ν/d ln V, and a slope is that times the frequency over the bulk modulus, both at zero pressure and 0 K.", "Polar modes are taken at their transverse frequencies.", "In our tests, two codes' Grüneisen parameters differed by up to 0.15 for lines above 170 cm⁻¹, and mostly by up to 0.4 for those from 90 to 150, and none under 90 was compared.", "The cell's angles change too, so the axes' changes needn't add up to the volume's.", "The remaining notes are on the crystal's structure and ground state.", "In our tests on oxides, the gap in r²SCAN with a U missed measured ones by 0.5 eV on average, and was about as often too wide as too narrow.", "r²SCAN+U can choose the wrong magnetic order, or give one to a crystal that really has none.", "With a U, an order of the d orbitals can distort a crystal far more than it really does."], "values": {"highest_mode_slope_cm-1_per_GPa": 2.6, "highest_mode_gruneisen_parameter": 0.56, "least_gruneisen_parameter_of_modes_from_50_cm-1": 0.56, "modes": [{"frequency_cm-1": 238, "symmetry": "Bu", "allowed_in": "infrared", "gruneisen_parameter": 4.5, "slope_cm-1_per_GPa": 8.1, "kinetic_energy_and_motion": "Li 93%"}, {"frequency_cm-1": 247, "symmetry": "Au", "allowed_in": "infrared", "gruneisen_parameter": 3.35, "slope_cm-1_per_GPa": 6.3, "kinetic_energy_and_motion": "Li 93%"}, {"frequency_cm-1": 329, "symmetry": "Bu", "allowed_in": "infrared", "gruneisen_parameter": 2.43, "slope_cm-1_per_GPa": 6.1, "kinetic_energy_and_motion": "O 59%, Ni 26%, Li 16%; stretches Ni–O"}, {"frequency_cm-1": 332, "symmetry": "Ag", "allowed_in": "Raman", "gruneisen_parameter": 1.67, "slope_cm-1_per_GPa": 4.2, "kinetic_energy_and_motion": "O 100%; stretches Ni–O"}, {"frequency_cm-1": 401, "symmetry": "Bg", "allowed_in": "Raman", "gruneisen_parameter": 0.58, "slope_cm-1_per_GPa": 1.8, "kinetic_energy_and_motion": "O 100%; stretches Ni–O"}, {"frequency_cm-1": 412, "symmetry": "Bu", "allowed_in": "infrared", "gruneisen_parameter": 2.1, "slope_cm-1_per_GPa": 6.5, "kinetic_energy_and_motion": "Li 74%"}, {"frequency_cm-1": 553, "symmetry": "Au", "allowed_in": "infrared", "gruneisen_parameter": 0.84, "slope_cm-1_per_GPa": 3.5, "kinetic_energy_and_motion": "O 66%, Ni 34%; stretches Ni–O"}, {"frequency_cm-1": 581, "symmetry": "Ag", "allowed_in": "Raman", "gruneisen_parameter": 0.8, "slope_cm-1_per_GPa": 3.5, "kinetic_energy_and_motion": "O 100%"}, {"frequency_cm-1": 612, "symmetry": "Bu", "allowed_in": "infrared", "gruneisen_parameter": 0.56, "slope_cm-1_per_GPa": 2.6, "kinetic_energy_and_motion": "O 59%, Ni 38%; stretches Ni–O"}], "bulk_modulus_GPa": 132, "percent_change_of_axes_for_1_percent_of_volume": {"a": 0.34, "b": 0.2, "c": 0.48}}, "structure": {"cell": {"a": 5.126, "b": 2.774, "c": 5.091, "beta": 112.36}, "sites": [["Li", "2a", 0, 0, 0], ["Ni", "2d", 0, 0.5, 0.5], ["O", "4i", 0.2259, 0, 0.7264]], "relaxed_in": "r²SCAN+U (U = 2.4 eV on Ni)", "starting_structure": "a calculated one from the Materials Project"}, "ground_state": {"method": "r²SCAN+U", "program": "dft", "energy_above_hull_meV_per_atom": 6, "magnetic_order": "antiferromagnetic"}, "notes_on_the_results": {"notes": ["A separate calculation of its harmonic spectrum, by frozen waves, found no imaginary mode at its own wavevectors.", "The remaining notes are on the crystal's structure and ground state.", "The crystal's relaxation began in space group R-3m with 4 atoms in the primitive cell, and didn't keep that symmetry."]}, "run_times": {"this_property": ["r²SCAN+U relaxation in a fixed cell, 7 runs (8 atoms, 588 k-points, spin-polarised): from 11 s (1 step) to 25 s (4 steps) on 16 vCPUs (AMD EPYC), summing to 2.1 min.", "r²SCAN+U finite-difference Γ-point phonons with their ground state, 3 runs (8 atoms, 324 k-points, spin-polarised): 61 to 92 s each on 16 vCPUs (Intel Xeon), summing to 3.7 min.", "Together these used 93 vCPU-minutes."]}}